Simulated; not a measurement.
{"formula": "Mo3Mn", "space_group": "Cmmm", "property": "altermagnetism and spin splitting", "method": {"name": "r²SCAN", "program": "dft", "known_error": "Its classing of a given order agreed with a second analysis for all 137 antiferromagnets in our tests, so it is as sure as the calculated order and structure."}, "notes": ["The remaining notes are on the crystal's structure and ground state.", "A non-collinear magnetic order, of which none was calculated, may be lower.", "r²SCAN can give a metal moments that are too large, or that the real one lacks, and can choose the wrong order."], "caution": "The crystal's structure or ground state is in some doubt; see the notes after the results.", "structure": {"cell": {"a": 3.158, "b": 4.371, "c": 8.767}, "sites": [["Mo", "2a", 0, 0, 0], ["Mo", "4l", 0, 0.5, 0.2539], ["Mn", "2d", 0, 0, 0.5]], "relaxed_in": "r²SCAN", "starting_structure": "a calculated one from the Alexandria database"}, "values": {"is_altermagnet": false, "largest_spin_moment_within_a_sphere_μB": 3.32}, "ground_state": {"method": "r²SCAN", "program": "dft", "energy_above_hull_meV_per_atom": 72, "magnetic_order": "antiferromagnetic"}, "notes_on_the_results": {"notes": ["In the calculated order, spins are opposed in half of the Mn–Mn pairs at 2.70 Å and in none at 3.16 Å. The real crystal's pattern can be another.", "It isn't an altermagnet, since a translation takes one spin's atoms to the other's, which makes the two spins' bands the same at every k-point. None of the orders that were searched is one.", "The remaining notes are on the crystal's structure and ground state.", "In its magnetic order, a distortion shifts atoms by up to 0.02 Å, which is averaged out in the structure that is given."]}}